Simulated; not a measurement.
{"formula": "Sr2ScInS5", "space_group": "Cmc2_1", "property": "Seebeck coefficient against doping and temperature", "of": {"carriers": "holes"}, "method": {"name": "Boltzmann equation at a constant relaxation time, on r²SCAN's bands with spin–orbit coupling", "program": "The DFT code and BoltzTraP2 26.3.1", "known_error": "In our only tests with gaps over 1 eV in r²SCAN, on three oxides and TiCoSb, whose gaps reach 2.2 eV, it fell short of all 14 measured coefficients, typically by a third. Our checks add no k-points between the lines that a note describes, so a value can occasionally be off by several times what they show, above all where many bands cross near an edge, as in a supercell."}, "notes": ["Each mass is that of one parabolic band with as many holes and the same conductivity or Seebeck coefficient.", "The values without an axis are for grains of all orientations side by side.", "While one sign of carrier conducts, the coefficient depends on how the relaxation time changes with energy, and not on its length. The second set of values has scattering in proportion to the density of states, which in doped crystals missed measurements by more, nearly always falling short, and sometimes had the wrong sign.", "Doping only moves the Fermi level in the static crystal's bands, which is crude at 10²¹ per cm³. Phonon drag and polarons are left out, and whether the crystal can be so doped or so heated isn't calculated.", "The remaining notes are on the crystal's structure and ground state.", "The gap in r²SCAN is typically 20 to 30% too narrow, by our tests."], "caution": "Some of these results are doubtful; see the notes after them.", "structure": {"cell": {"a": 3.955, "b": 17.206, "c": 12.544}, "sites": [["Sr", "4a", 0, 0.1127, 0], ["Sr", "4a", 0, 0.1371, 0.3694], ["Sc", "4a", 0, 0.2164, 0.6573], ["In", "4a", 0, 0.4514, 0.2336], ["S", "4a", 0, 0.0561, 0.6186], ["S", "4a", 0, 0.2847, 0.0225], ["S", "4a", 0, 0.3094, 0.299], ["S", "4a", 0, 0.3599, 0.679], ["S", "4a", 0, 0.4941, 0.9088]], "relaxed_in": "r²SCAN", "starting_structure": "a calculated one from the Alexandria database"}, "values": {"net_doping_per_cm3": [1e+18, 1e+19, 1e+20, 1e+21], "seebeck_coefficient_microvolt_per_K": {"300 K": [511, 316, 149, 60], "600 K": [640, 443, 255, 112], "900 K": [716, 519, 325, 157]}, "seebeck_coefficient_with_scattering_by_density_of_states_microvolt_per_K": {"300 K": [438, 243, 73, 10], "600 K": [545, 348, 159, 33], "900 K": [617, 419, 226, 69]}, "seebeck_coefficient_by_axis_microvolt_per_K": {"a": {"300 K": [543, 348, 178, 78], "600 K": [678, 481, 291, 138], "900 K": [755, 557, 362, 187]}, "b": {"300 K": [521, 326, 159, 63], "600 K": [647, 450, 261, 101], "900 K": [707, 509, 314, 132]}, "c": {"300 K": [492, 297, 126, 32], "600 K": [604, 407, 219, 76], "900 K": [676, 478, 284, 120]}}, "conductivity_over_relaxation_time_1e18_per_ohm_m_s": {"300 K": [0.023, 0.23, 1.9, 11], "600 K": [0.015, 0.15, 1.4, 9.8], "900 K": [0.011, 0.11, 1.1, 8.6]}, "conductivity_over_relaxation_time_by_axis_1e18_per_ohm_m_s": {"a": {"300 K": [0.019, 0.19, 1.8, 15], "600 K": [0.017, 0.17, 1.6, 14], "900 K": [0.015, 0.15, 1.4, 13]}, "b": {"300 K": [0.013, 0.13, 1.1, 7.6], "600 K": [0.0093, 0.092, 0.87, 6.4], "900 K": [0.0068, 0.068, 0.66, 5.2]}, "c": {"300 K": [0.037, 0.36, 2.8, 10], "600 K": [0.02, 0.19, 1.7, 8.8], "900 K": [0.012, 0.12, 1.1, 7.3]}}, "fermi_level_below_the_valence_band_top_eV": {"300 K": [-0.09, -0.03, 0.05, 0.18], "600 K": [-0.26, -0.14, -0.01, 0.16], "900 K": [-0.45, -0.27, -0.09, 0.12]}, "conductivity_mass_in_electron_masses": {"300 K": [1.2, 1.2, 1.5, 2.6], "600 K": [1.9, 1.9, 2.0, 2.9], "900 K": [2.5, 2.5, 2.6, 3.3]}, "seebeck_mass_in_electron_masses": {"300 K": [1.1, 1.2, 1.3, 2.0], "600 K": [1.6, 1.6, 1.6, 2.1], "900 K": [1.9, 1.9, 1.9, 2.2]}, "highest_power_factor_over_relaxation_time_1e10_W_per_m_K2_s": {"300 K": 4.6, "600 K": 13, "900 K": 21}, "doping_at_that_power_factor_per_cm3": {"300 K": 5e+20, "600 K": 6e+20, "900 K": 1e+21}, "seebeck_coefficient_at_that_power_factor_microvolt_per_K": {"300 K": 85, "600 K": 140, "900 K": 157}, "with_a_coefficient_of_at_least_100_microvolt_per_K": {"highest_power_factor_over_relaxation_time_1e10_W_per_m_K2_s": {"300 K": 4.5}, "doping_at_that_power_factor_per_cm3": {"300 K": 3e+20}, "seebeck_coefficient_at_that_power_factor_microvolt_per_K": {"300 K": 101}}, "gap_of_these_bands_eV": 2.18}, "ground_state": {"method": "r²SCAN", "program": "dft", "energy_above_hull_meV_per_atom": 22, "magnetic_order": "none"}, "notes_on_the_results": {"notes": ["The bands have a gap of 2.18 eV, against a gap of 2.19 eV without spin–orbit coupling.", "The sums count the calculated bands' states within 1.2 eV of the band edges, with BoltzTraP2's limit on the Fermi function's argument (fd._FD_XMAX) set to 60. For the second set, our script finds the mean squared velocity at each energy in bins of 0.005 meV, on up to eight randomly shifted k-meshes.", "BoltzTraP2 interpolated the bands from 217 k-points that symmetry leaves distinct, and misses further points near the edges by about 1 meV. The crystal's lattice planes lie up to 12.5 Å apart, so each k-point near a band edge was put on a line of 12 across the zone, at right angles to those planes. As a check, the sums were repeated with lines of half as many, and with a Fourier series that is smoother from one line to the next, each time with other random shifts. That changes the given tables of Seebeck coefficients and conductivities by 4% or less, with a coefficient's size taken as at least 86 μV/K and at most 500.", "The highest power factor is sought among the dopings of 10¹⁷ to 10²¹ per cm³ that give the coefficient the carriers' own sign, and leave the Fermi level within 0.5 eV of the gap. At 900 K it is still rising at one of those limits. At 300 K its coefficient is under 100 μV/K in size, so the carriers' own conduction of heat would leave a poor thermoelectric."]}, "run_times": {"this_property": ["r²SCAN+SOC single point with band energies, 3 runs (18 atoms, 24 k-points): from 32 s (bands at 28 k-points) to 74 s (bands at 63 k-points) on 16 vCPUs (AMD EPYC), summing to 2.5 min.", "r²SCAN+SOC single point with band energies (18 atoms, 24 k-points, bands at 127 k-points): 5.3 min on 16 vCPUs (Intel Xeon).", "BoltzTraP2, band interpolation and Boltzmann transport, 3 runs (18 atoms, 40 bands): from 32 s (154 irreducible k-points) to 35 s (217 irreducible k-points) on 4 vCPUs (AMD EPYC), summing to 1.7 min.", "Together these used 2.2 vCPU-hours."]}}